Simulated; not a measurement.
{"formula": "ScCo2Ge4", "space_group": "Pnma", "property": "orbital make-up of the electronic states", "method": {"name": "r²SCAN, with Löwdin's projections of the states", "program": "our DFT code", "known_error": "In our tests on 61 crystals, our DFT code and VASP agreed within 0.05 eV on a centre and 1 point on a share nine times in ten, but another choice of orbitals often changes a share by 10 to 60% of itself, and typically moves a centre by 0.1 eV, or by 0.3 for an early metal's d and 0.7 for a metal's p."}, "notes": ["Our DFT code projects the states on free atoms' orbitals, made orthogonal by Löwdin's method, and our own script averages over energy, so counts and shares are approximate.", "A shell's centre is the mean energy of the middle 80% of its filled states, over all its element's atoms, and its marks are the means around their 10% and 90% points. Its count includes its share of the bonds, so a formally empty shell has one too.", "Energies are from the Fermi level, and states are counted down to −12 eV, or −17 for Sc 3d, Ge 4s and Ge 4p. A shell may have gaps between its marks, so its centre is a mean and needn't be a level. Weight in a distant band can pull a mark far out, and the centre too.", "Densities of states are of both spins, and are converged to about 5%, except beside narrow peaks and in dips. Those at the Fermi level are averaged over about 0.1 eV, so beside a steep edge they take in its tail.", "The rest of the states lies in shells that aren't named, such as most elements' outer s, or in no orbital, as between the atoms. Most metals' empty p shells aren't projected on, so their neighbours' counts and shares take in part of that weight.", "The d shell of Sc is wide enough to take in part of the neighbours' states, so its weight in the filled states and at the Fermi level can be too high.", "The remaining notes are on the crystal's structure and ground state.", "r²SCAN puts the magnetic metals Cr, Fe and Co too low in energy beside many of their compounds, so one that has been made can seem unstable, most of all where that element is among its competing phases."], "structure": {"cell": {"a": 16.304, "b": 3.892, "c": 6.454}, "sites": [["Sc", "4c", 0.1422, 0.25, 0.0043], ["Co", "4c", 0.2122, 0.25, 0.4804], ["Co", "4c", 0.466, 0.25, 0.2498], ["Ge", "4c", 0.0654, 0.25, 0.525], ["Ge", "4c", 0.302, 0.25, 0.7744], ["Ge", "4c", 0.3198, 0.25, 0.1968], ["Ge", "4c", 0.4682, 0.25, 0.6271]], "relaxed_in": "r²SCAN", "starting_structure": "a calculated one from the Alexandria database"}, "values": {"filled_shells": {"Sc 3d": {"electrons_per_atom": 2.0, "centre_eV": -2.75, "lower_mark_eV": -8.0, "upper_mark_eV": -0.6}, "Co 3d": {"electrons_per_atom": 8.0, "centre_eV": -1.97, "lower_mark_eV": -4.0, "upper_mark_eV": -0.9}, "Ge 4s": {"electrons_per_atom": 1.4, "centre_eV": -9.13, "lower_mark_eV": -12.1, "upper_mark_eV": -3.9}, "Ge 4p": {"electrons_per_atom": 2.8, "centre_eV": -4.18, "lower_mark_eV": -9.1, "upper_mark_eV": -1.2}}, "states_at_the_fermi_level_per_eV_per_atom": 0.27, "mean_states_per_eV_per_atom_in_ranges_from_the_fermi_level": {"−1.5 to 0 eV": 0.7, "−0.3 to 0 eV": 0.3, "0 to 0.3 eV": 0.26, "0 to 1.5 eV": 0.48}, "shares_at_the_fermi_level_percent": {"Co 3d": 41, "Ge 4p": 29, "Sc 3d": 18, "Ge 4s": 5, "the rest": 6}, "states_at_the_fermi_level_per_eV_per_atom_of_its_element": {"Sc 3d": 0.34, "Co 3d": 0.39, "Ge 4s": 0.026, "Ge 4p": 0.14}}, "ground_state": {"method": "r²SCAN", "program": "our DFT code", "energy_above_hull_meV_per_atom": 33, "magnetic_order": "none"}, "notes_on_the_results": {"notes": ["Within 1.5 eV of the Fermi level the density of states, per eV and atom and averaged over about 0.1 eV, is highest (1.34) at the lower end of that range. Within 1.5 eV of the Fermi level it is lowest (0.26) at +0.35 eV."]}, "run_times": {"this_property": ["Our DFT code, r²SCAN single point with density of states (28 atoms, 162 k-points, 680-point k-mesh for the density of states): 3.8 min on 16 vCPUs (Intel Xeon)."]}}